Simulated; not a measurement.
{"formula": "Rb3Li2GaF9", "space_group": "P-3m1", "property": "electric field gradients and quadrupole couplings", "method": {"name": "r²SCAN", "program": "dft", "known_error": "In our tests on 74 crystals, none a known magnet or with a U, 83 quadrupole couplings lay typically 10% from the measured ones, but small ones can be far off, and in four salts with nearly degenerate d orbitals Fe's Mössbauer splittings were mostly 1.6 to 3 times too large."}, "notes": ["The gradients are for atoms at rest. Vzz is the tensor's principal value of largest size. A coupling is the size of eQVzz/h, for the isotope's tabulated quadrupole moment Q (Stone, IAEA, INDC(NDS)-0833, 2021). A site's number counts its element's sites in the structure's order.", "The gradients are those of the magnetic state, whose order, uneven filling of the orbitals or slight distortion can give a site a gradient or an asymmetry that the structure's symmetry forbids. Where it makes a site's atoms differ, the largest is given. An NQR line leaves out the hyperfine field of that order, which would split it.", "The remaining notes are on the crystal's structure and ground state.", "r²SCAN can give a metal moments that are too large, or that the real one lacks, and can choose the wrong order."], "caution": "Some of these results are doubtful; see the notes after them.", "values": {"sites": {"Rb1": {"Vzz_1e21_V_per_m2": 1.72, "asymmetry": 0.0, "isotope": "87Rb", "quadrupole_coupling_size_MHz": 5.55, "highest_NQR_line_MHz": 2.78}, "Rb2": {"Vzz_1e21_V_per_m2": 0.41, "asymmetry": 0.0, "isotope": "87Rb", "quadrupole_coupling_size_MHz": 1.33, "highest_NQR_line_MHz": 0.664}, "Li": {"Vzz_1e21_V_per_m2": -0.01}, "Ga": {"Vzz_1e21_V_per_m2": 0.01}, "F1": {"Vzz_1e21_V_per_m2": 14.6, "asymmetry": 0.06}, "F2": {"Vzz_1e21_V_per_m2": 9.63, "asymmetry": 0.01}}}, "structure": {"cell": {"a": 5.705, "c": 7.209}, "sites": [["Rb", "1a", 0, 0, 0], ["Rb", "2d", "1/3", "2/3", 0.3263], ["Li", "2d", "1/3", "2/3", 0.812], ["Ga", "1b", 0, 0, 0.5], ["F", "3e", 0.5, 0, 0], ["F", "6i", 0.1577, 0.8423, 0.6528]], "relaxed_in": "r²SCAN", "starting_structure": "a calculated one from the Alexandria database"}, "ground_state": {"method": "r²SCAN", "program": "dft", "energy_above_hull_meV_per_atom": 44, "magnetic_order": "ferromagnetic", "kind_of_order_is_decided_in_this_method": false}, "notes_on_the_results": {"notes": ["By Löwdin's projections, Ga's p orbital along the axis of Vzz holds 0.40 electrons, and the two across it 0.40 each on average. These counts move charge from anions to cations, so they compare only between sites with like neighbours, and to about 0.03 electron. In our tests an imbalance of under 0.2 electron followed the gradient poorly.", "At Rb1, Rb2, Li, F1 and F2, a coarser mesh of k-points may change the gradient by up to a quarter, or by 0.04 × 10²¹ V/m² where it is small.", "At Li the asymmetry comes out as 0.00, and 7Li's coupling and highest NQR line as 0.009 and 0.0045 MHz. Only Vzz is given as a value, and it shows only that the gradient is near zero, since in a metal so small a one may be mostly the k-mesh's noise.", "At Ga the asymmetry comes out as 0.00, with Vzz along c, and 69Ga's coupling and highest NQR line as 0.035 and 0.017 MHz. Only Vzz is given as a value, and it shows only that the gradient is near zero, since in a metal so small a one may be mostly the k-mesh's noise.", "The remaining notes are on the crystal's structure and ground state.", "The magnetic order is undecided, since the lowest states are too close to rank with confidence.", "The ground state's Fermi level lies about 0.2 eV below a gap of about 7.4 eV, with 1 hole between them for every 15 atoms. The crystal's carriers and moments are those of holes in its anions' p bands. A functional without exact exchange spreads such holes too far, and so can a hybrid on the same symmetric structure. A real crystal would probably trap them, on single anions or in bonds between two, and not be a magnetic metal."]}, "run_times": {"this_property": ["r²SCAN single point with electric field gradients, 2 runs (15 atoms, spin-polarised): 26 s (972 k-points) and 29 s (525 k-points) on 16 vCPUs.", "r²SCAN single point (15 atoms, 486 k-points, spin-polarised): 35 s on 16 vCPUs (Intel Xeon).", "Together these used 24 vCPU-minutes."]}}